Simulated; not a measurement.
{"formula": "C4H4CdN10", "space_group": "Pbcn", "property": "orbital make-up of the electronic states", "method": {"name": "r²SCAN+rVV10, with Löwdin's projections of the states", "program": "our DFT code", "known_error": "In our tests on 61 crystals, our DFT code and VASP agreed within 0.05 eV on a centre and 1 point on a share nine times in ten, but another choice of orbitals often changes a share by 10 to 60% of itself, and typically moves a centre by 0.1 eV, or by 0.3 for an early metal's d and 0.7 for a metal's p."}, "notes": ["Our DFT code projects the states on free atoms' orbitals, made orthogonal by Löwdin's method, and our own script averages over energy, so counts and shares are approximate.", "A shell's centre is the mean energy of the middle 80% of its filled states, over all its element's atoms, and its marks are the means around their 10% and 90% points. Its count includes its share of the bonds, so a formally empty shell has one too.", "In our tests against measurement (in arXiv:1505.05245 and arXiv:2007.11150), r²SCAN put the d states of Zn and Cd 1.6 to 3.2 eV too high.", "Energies are from the valence-band top, and states are counted down to −12 eV, or −17 for Cd 4d. A shell may have gaps between its marks, so its centre is a mean and needn't be a level. Weight in a distant band can pull a mark far out, and the centre too.", "The shares of the highest filled and the lowest empty state are means over any states that are degenerate with them. Those within 0.3 eV can differ, since a flatter band nearby can outweigh that state.", "The rest of the states lies in shells that aren't named, such as most elements' outer s, or in no orbital, as between the atoms. Most metals' empty p shells aren't projected on, so their neighbours' counts and shares take in part of that weight.", "The remaining notes are on the crystal's structure and ground state.", "The gap in r²SCAN+rVV10 is typically 20 to 30% too narrow, by our tests."], "caution": "Some of these results are doubtful; see the notes after them.", "values": {"filled_shells": {"Cd 4d": {"electrons_per_atom": 10.0, "centre_eV": -7.33, "lower_mark_eV": -8.2, "upper_mark_eV": -5.8}, "C 2p": {"electrons_per_atom": 1.9, "centre_eV": -6.53, "lower_mark_eV": -10.6, "upper_mark_eV": -1.7}, "N 2p": {"electrons_per_atom": 3.6, "centre_eV": -5.12, "lower_mark_eV": -10.0, "upper_mark_eV": -1.3}, "H 1s": {"electrons_per_atom": 0.5, "centre_eV": -8.02, "lower_mark_eV": -10.7, "upper_mark_eV": -5.8}}, "shares_within_0.3_eV_of_the_valence_band_top_percent": {"N 2p": 77, "C 2p": 20, "the rest": 3}, "shares_within_0.3_eV_of_the_conduction_band_bottom_percent": {"N 2p": 93, "C 2p": 4, "the rest": 3}, "shares_of_the_highest_filled_state_percent": {"N 2p": 77, "C 2p": 18, "H 1s": 1, "the rest": 4}, "shares_of_the_lowest_empty_state_percent": {"N 2p": 91, "C 2p": 5, "the rest": 4}}, "structure": {"cell": {"a": 7.619, "b": 11.062, "c": 9.328}, "sites": [["Cd", "4c", 0, 0.138, 0.25], ["C", "8d", 0.1346, 0.0946, 0.5992], ["C", "8d", 0.2125, 0.3927, 0.2852], ["N", "8d", 0.0269, 0.0549, 0.4927], ["N", "8d", 0.1219, 0.4149, 0.407], ["N", "8d", 0.1931, 0.027, 0.7111], ["N", "8d", 0.1903, 0.2092, 0.6018], ["N", "8d", 0.2116, 0.2819, 0.2214], ["H", "8d", 0.126, 0.3459, 0.4808], ["H", "8d", 0.1427, 0.4973, 0.4501]], "relaxed_in": "r²SCAN+rVV10", "starting_structure": "a measured one from the Crystallography Open Database"}, "ground_state": {"method": "r²SCAN+rVV10", "program": "our DFT code", "energy_above_hull_meV_per_atom": 155, "magnetic_order": "none"}, "notes_on_the_results": {"notes": ["What a shell has below the lowest energy that is counted, as in the 2s bands of N, O and F, is left out, so its count can be short. That limit may run through a band here, so the marks and centres of C 2p, N 2p and H 1s may depend on it."]}, "run_times": {"this_property": ["Our DFT code, r²SCAN+rVV10 single point with density of states (76 atoms, 36 k-points, 240-point k-mesh for the density of states): 4.6 min on 16 vCPUs (AMD EPYC)."]}}